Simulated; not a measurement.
{"formula": "TiCo2Zn", "space_group": "P4/mmm", "property": "plasma frequency and Fermi velocity", "method": {"name": "r²SCAN", "program": "The DFT code and BoltzTraP2 26.3.1", "known_error": "In our tests on 28 metals, its plasma frequencies missed the measured ones by 13% in the median and were mostly too high, most of all in the magnets Fe and FeSn, at 1.7 and 2.6 times the measured."}, "notes": ["BoltzTraP2 interpolated the bands from 354 irreducible k-points. The sums over the Fermi surface are at 300 K, without spin–orbit coupling. The plasma frequency is Drude's, unscreened. All electrons are taken to have one mean free path λ, which isn't calculated. Correlations that make electrons heavier are left out.", "These are the figures of the magnetic order that is given, and can change much with that order.", "The remaining notes are on the crystal's structure and ground state.", "r²SCAN puts the magnetic metals Cr, Fe and Co too low in energy beside many of their compounds, so one that has been made can seem unstable, most of all where that element is among its competing phases.", "r²SCAN can give a metal moments that are too large, or that the real one lacks, and can choose the wrong order."], "structure": {"cell": {"a": 2.975, "c": 5.607}, "sites": [["Ti", "1a", 0, 0, 0], ["Co", "2h", 0.5, 0.5, 0.2505], ["Zn", "1b", 0, 0, 0.5]], "relaxed_in": "r²SCAN", "starting_structure": "a calculated one from the Open Quantum Materials Database"}, "values": {"plasma_frequency_eV": 3.62, "rms_fermi_velocity_1e5_m_per_s": 4.76, "resistivity_times_mean_free_path_1e-16_ohm_m2": 18.4, "lowest_plasma_frequency_eV": 1.33, "highest_plasma_frequency_eV": 4.33, "resistivity_times_mean_free_path_along_best_axis_1e-16_ohm_m2": 13.0, "resistivity_times_mean_free_path_along_worst_axis_1e-16_ohm_m2": 113}, "ground_state": {"method": "r²SCAN", "program": "dft", "energy_above_hull_meV_per_atom": 13, "magnetic_order": "antiferromagnetic"}, "notes_on_the_results": {"notes": ["The plasma frequency is 4.33 eV in the ab plane and 1.33 along c, with a root mean square of 3.62. On their own k-mesh, these sums have 0.28 states per eV and atom at the Fermi level.", "The resistivity times λ is 13.0 × 10⁻¹⁶ Ω m² in the ab plane and 113 along c, with a harmonic mean of 18.4.", "The remaining notes are on the crystal's structure and ground state.", "The crystal lies 13 meV per atom above another structure of this formula, one from the Materials Project in space group Fm-3m."]}, "run_times": {"this_property": ["r²SCAN single point with band energies (4 atoms, 4,096 k-points, bands at 147 k-points, spin-polarised): 66 s on 4 vCPUs (Intel Xeon).", "r²SCAN single point with band energies, 2 runs (4 atoms, 4,096 k-points, spin-polarised): 16 s (bands at 320 k-points) and 19 s (bands at 354 k-points) on 16 vCPUs (AMD EPYC).", "BoltzTraP2, band interpolation and Boltzmann transport, 2 runs (4 atoms, 4 bands): 5 s (147 irreducible k-points) and 5 s (354 irreducible k-points) on 4 vCPUs (AMD EPYC).", "Together these used 14 vCPU-minutes."]}}